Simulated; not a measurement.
{"formula": "CaNiRuGe2", "space_group": "I-4m2", "property": "Mössbauer parameters", "of": {"nucleus": "99Ru"}, "method": {"name": "r²SCAN", "program": "dft", "known_error": "In our tests its isomer shifts missed 11 measured ones by 0.06 mm/s on average, of a range of 1.9."}, "notes": ["The parameters are for atoms at rest. Velocities are for the γ ray of 89.4 keV. The coupling is eQVzz, for the excited level's tabulated quadrupole moment Q of +231 mb (Stone, IAEA, INDC(NDS)-0833, 2021).", "The isomer shift is against Ru metal, from the density at the nucleus by a straight line that is fitted to the measured shifts of 11 sites. Four of those are complex ions, which we calculated in salts of our own choice. We haven't compared this nucleus's calculated couplings with measured ones."], "structure": {"cell": {"a": 4.033, "c": 10.527}, "sites": [["Ca", "2a", 0, 0, 0], ["Ni", "2c", 0, 0.5, 0.25], ["Ru", "2d", 0, 0.5, 0.75], ["Ge", "4e", 0, 0, 0.3728]], "relaxed_in": "r²SCAN", "starting_structure": "a calculated one from the Open Quantum Materials Database"}, "values": {"sites": {"Ru": {"isomer_shift_mm_per_s": -0.41, "quadrupole_coupling_mm_per_s": -0.19, "Vzz_1e21_V_per_m2": -2.49, "asymmetry": 0, "Vzz_axis": "along c"}}}, "ground_state": {"method": "r²SCAN", "program": "dft", "energy_above_hull_meV_per_atom": 0, "magnetic_order": "none"}, "notes_on_the_results": {"notes": ["By Löwdin's projections, Ru's d orbitals hold 7.54 electrons, and dxy + dx²−y² − (dxz + dyz)/2 − dz² is −0.13, with z along the axis of Vzz. These counts move charge from anions to cations, so they compare only between sites with like neighbours, and to about 0.03 electron. A positive imbalance makes Vzz more positive, but uneven p orbitals, which aren't counted, often outweigh it."]}, "run_times": {"this_property": ["r²SCAN single point with electric field gradients, 2 runs (5 atoms): 30 s (2,048 k-points) and 43 s (4,608 k-points) on 4 vCPUs (AMD EPYC).", "r²SCAN single point (5 atoms, 972 k-points): 15 s on 4 vCPUs (AMD EPYC).", "Together these used 5.9 vCPU-minutes."]}}